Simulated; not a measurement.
{"formula": "Ag2PdO2", "space_group": "C2/m", "property": "spin–orbit splittings at the band edges", "method": {"name": "r²SCAN with spin–orbit coupling", "program": "dft", "known_error": "In our tests on 11 semiconductors with no atom heavier than tellurium, r²SCAN's split-off energies were typically 5% under the measured ones (in Carrier and Wei, arXiv:cond-mat/0403409), while its gaps are usually too narrow, and its spin splittings have had only one test against measurement (Sakano et al., arXiv:1205.3005)."}, "notes": ["The bands, and so the gap, were made self-consistent with spin–orbit coupling, with no atom moved.", "The crystal has an inversion, which with time reversal keeps every level twofold, so no band's spins are split.", "Coordinates of k are in the reciprocal axes of the conventional cell.", "The remaining notes are on the crystal's structure and ground state.", "r²SCAN puts Cu's and Ag's filled d levels too high, so such a compound's gap is typically 0.8 to 1.5 eV too narrow, and can close."], "structure": {"cell": {"a": 10.014, "b": 2.996, "c": 5.104, "beta": 117.82}, "sites": [["Ag", "4i", 0.1785, 0, 0.7318], ["Pd", "2a", 0, 0, 0], ["O", "4i", 0.4003, 0, 0.7068]], "relaxed_in": "r²SCAN", "starting_structure": "a calculated one from the Alexandria database"}, "values": {"r²SCAN_gap_without_the_coupling_eV": 0.75, "r²SCAN_gap_with_the_coupling_eV": 0.75, "valence_top_at": "near k = (0.63, 0.46, 0.11)", "conduction_bottom_at": "near k = (0.01, 0.25, −0.5)", "valence_spin_splitting_meV": 0, "valence_spin_splitting_coefficient_α_eV_Å": 0, "conduction_spin_splitting_meV": 0, "conduction_spin_splitting_coefficient_α_eV_Å": 0}, "ground_state": {"method": "r²SCAN", "program": "dft", "energy_above_hull_meV_per_atom": 49, "magnetic_order": "none"}, "notes_on_the_results": {"notes": ["Without the coupling, neither edge is a threefold level that lies clear of the other bands, so no split-off energy is given.", "The remaining notes are on the crystal's structure and ground state.", "Another structure of this formula, a measured one (COD 1509691) in space group Immm, lies 16 meV per atom below the crystal."]}, "run_times": {"this_property": ["r²SCAN+SOC single point with band energies (5 atoms, 225 k-points, with a search for the band edges over many further k-points): 11 s on 16 vCPUs (AMD EPYC)."]}}